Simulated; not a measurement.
{"film": "amorphous In–Ga–Zn oxide (In:Ga:Zn = 1:3:2)", "defect": "an oxygen vacancy", "method": "Plane-wave PAW DFT in VASP 6.6.1, with the potentials In_d, Ga_d_GW, Zn, O and H, at 450 eV, in a periodic amorphous cell of about 72 metal atoms, made self-consistent at the one k-point (¼, ¼, ¼). Each run begins with a rough one in PBEsol, which in a charged cell gives a BRMIX warning, as it starts from neutral atoms. Every run is a single point at a structure that r²SCAN relaxed in our DFT code, in a cell that a learned potential had quenched. A defect's structure is a minimum from a search about one site. It needn't be the lowest there, nor its charge the stable one. The cell has one defect for about 100 O, and a uniform background cancels any charge. Its O are matched to the perfect film's by the least movement, which also names any vacant site, and a distance from the defect is from the nearest of that site and its H. The O K edge is the absorption of X-rays by one O's 1s electron, in the dipole approximation, as the mean of three polarisations. The cell is made self-consistent, without spin, with a whole 1s electron or half of one taken from that O and from the cell, in the meta-GGA r²SCAN or LAK. With that density held, the empty levels are found at four special k-points. A line's energy is its level, plus the cost in total energy of the whole hole in the same functional, plus one constant for each method, which puts crystalline ZnO's highest peak at 537.6 eV, the median of seven published spectra, which span 1.1 eV. Lines are Gaussians, 1 eV wide at half height, and there are no vibrations or excitations of a second electron. Everything is for 528 to 548 eV. The edge is where the cross-section first reaches 0.25 Mb, the mean energy is weighted by it, and a peak is a maximum that stands out by 3% of the highest. An initial-state shift is the depth of r²SCAN's 1s level with no hole, less the mean in the perfect cell. For that, the levels of the half of the atoms that lie furthest from the defect are aligned with the perfect cell's. The O is the hydroxyl's, or at a vacancy the one within 4 Å whose level the vacancy changes most, up or down. It's compared with the O at the same site of the perfect film. A film's spectrum would be the mean over all its O. The initial-state shifts aren't corrected for the charged defect's periodic images or background. In, Ga and Zn count as bonded to O within 2.65, 2.35 and 2.5 Å, and to H within 2.45, 2.2 and 2.25, and H to O within 1.3.", "film's_making": "The film is modelled by 8 cubic, periodic and stoichiometric cells of 168 atoms, with no surface and no hydrogen of their own. A learned potential cooled each from a melt, at 10 K/ps from 1,900 to 700 K, at no pressure. r²SCAN relaxed the cells to zero pressure, though a cube keeps a shear stress of about 1 GPa, and aged them: it put a vacancy (neutral, and +2) or a proton at each O, or a hydride beside each metal atom, relaxed, undid that and relaxed again, and kept any form that was over 0.04 eV lower with no O–O or metal–metal bond. A wider search can still find lower ones. A sputtered or ALD film isn't made so, and its structure may differ.", "known_errors": "At three sites in r²SCAN with a whole hole, a 3×3×3 mesh in place of the four k-points changed the cross-section by 1% on average, and moved the edge and peaks by at most 0.1 eV, though a faint peak can come or go. No larger cell was tried, and no second code has repeated a spectrum.", "lab_check": "Six measured peaks of crystalline β-Ga₂O₃, In₂O₃ and Mg(OH)₂ were compared with our nearest ones. On the scale that we had fixed beforehand, from the highest peaks of ZnO and MgO, r²SCAN's with a whole hole were 1.0 eV off on average, or 30% of the peaks' spacing, which misses our bar of 15%. That matched different peaks of MgO, so after seeing the spectra we set the scale here on ZnO alone. On it the miss is 0.5 eV (15%) with a whole hole in either functional, which is no fresh test. Half a hole does as well on the oxides, but gives no separate first peak in the hydroxide. The heights weren't checked, and we found no measured spectrum of a film like these or of a defect.", "series": "O K edges: oxygen vacancies in amorphous In–Ga–Zn oxide (In:Ga:Zn = 1:3:2)", "cell": {"name": "cell 2, site 85", "atoms_with_no_defect": "In12 Ga36 Zn24 O96", "side_Å": 12.81, "film's_density_g/cm³": 5.48}, "charge": "+2", "metals_about_the_vacant_site_in_the_perfect_film": "InGaZn", "atoms_within_4_Å_of_the_defect_or_described_below,_by_their_numbers_in_this_cell,_xyz_in_Å": "the vacant site: 0.00 0.00 0.00; O 121: 1.61 0.28 -0.08; Zn 60: 0.83 -1.50 0.02; Ga 23: -1.34 0.15 -1.52; O 133: -1.83 0.96 0.02; O 138: -0.56 -1.54 -1.47; In 2: -1.19 0.28 1.91; O 162: 0.17 -1.64 2.01; Ga 15: 1.44 1.83 1.16; O 115: 0.19 0.79 -2.59; Ga 14: 1.86 1.16 -1.70; O 101: 0.76 0.87 2.64; O 102: 0.00 3.06 1.16; O 118: 1.73 2.75 -0.72; O 139: 1.82 -3.08 -0.47; Zn 70: 0.46 -1.29 -3.44; Zn 57: -0.30 3.70 -0.80; O 122: 3.09 -1.56 1.61; O 94: -2.82 0.13 -2.59; Zn 56: -1.07 -3.46 -1.35; O 90: -2.47 -1.22 2.73; Ga 32: 1.85 -1.91 2.91", "about_this_form": ["A wider search in r²SCAN has since found a lower form at this site and charge."], "O": "atom 133", "is": "the most changed O within 4 Å", "neighbours_(and_how_many_O_each_metal_has)": "Ga at 1.81 Å (4 O), In at 2.11 Å (5 O), In at 2.34 Å (5 O)", "from_the_defect_Å": 2.06, "in_the_perfect_film": "Ga at 1.90 Å (5 O), In at 2.09 Å (5 O), In at 2.22 Å (6 O)", "moved_from_there_Å": 0.51, "initial-state_shift_in_r²SCAN_eV": 0.63, "of_which_the_change_from_the_perfect_film_eV": 1.17, "absorption_in_the_perfect_film": {"cross-section_in_Mb_at_every_0.5_eV_from_528_eV": {"r²SCAN, whole hole": "0.00 0.00 0.00 0.00 0.00 0.02 0.08 0.26 0.60 0.94 1.07 1.04 0.88 0.74 0.70 0.64 0.61 0.56 0.50 0.49 0.47 0.46 0.45 0.45 0.42 0.43 0.51 0.54 0.47 0.45 0.50 0.52 0.49 0.42 0.42 0.45 0.48 0.47 0.42 0.40 0.41", "r²SCAN, half a hole": "0.00 0.00 0.00 0.00 0.02 0.05 0.14 0.29 0.52 0.80 1.03 1.11 1.00 0.90 0.90 0.90 0.83 0.71 0.64 0.60 0.57 0.54 0.54 0.52 0.48 0.51 0.56 0.56 0.54 0.57 0.63 0.62 0.53 0.49 0.52 0.55 0.55 0.50 0.48 0.48 0.45", "LAK, whole hole": "0.00 0.00 0.00 0.00 0.00 0.02 0.09 0.29 0.65 0.98 1.08 1.03 0.87 0.75 0.67 0.60 0.57 0.52 0.47 0.47 0.45 0.43 0.43 0.42 0.41 0.42 0.50 0.52 0.45 0.46 0.51 0.51 0.47 0.41 0.40 0.43 0.46 0.46 0.41 0.40 0.40"}, "peaks_in_eV_(and_Mb)": {"r²SCAN, whole hole": "533.1 (1.07), 541.3 (0.55), 543.4 (0.52), 546.2 (0.48)", "r²SCAN, half a hole": "533.4 (1.11), 543.2 (0.64), 545.8 (0.55)", "LAK, whole hole": "533.0 (1.08), 541.3 (0.52), 543.2 (0.52), 546.2 (0.47)"}, "edge_eV": {"r²SCAN, whole hole": 531.48, "r²SCAN, half a hole": 531.39, "LAK, whole hole": 531.42}, "mean_energy_eV": {"r²SCAN, whole hole": 538.63, "r²SCAN, half a hole": 538.74, "LAK, whole hole": 538.56}}, "absorption_with_the_defect": {"cross-section_in_Mb_at_every_0.5_eV_from_528_eV": {"r²SCAN, whole hole": "0.00 0.00 0.00 0.00 0.00 0.03 0.14 0.26 0.59 0.99 1.06 1.01 0.96 0.84 0.71 0.67 0.76 0.77 0.66 0.48 0.36 0.36 0.39 0.37 0.37 0.38 0.37 0.36 0.33 0.35 0.40 0.45 0.46 0.47 0.47 0.45 0.46 0.48 0.47 0.46 0.48", "r²SCAN, half a hole": "0.00 0.00 0.00 0.00 0.01 0.04 0.13 0.29 0.58 0.87 1.00 1.04 1.08 1.00 0.90 0.94 1.02 1.03 0.86 0.61 0.48 0.48 0.45 0.43 0.46 0.48 0.47 0.41 0.37 0.41 0.49 0.52 0.52 0.52 0.50 0.49 0.50 0.51 0.51 0.53 0.56", "LAK, whole hole": "0.00 0.00 0.00 0.00 0.01 0.05 0.15 0.27 0.65 1.03 1.05 0.99 0.94 0.84 0.72 0.70 0.76 0.72 0.58 0.42 0.33 0.33 0.36 0.35 0.35 0.37 0.37 0.36 0.33 0.34 0.39 0.44 0.46 0.46 0.47 0.46 0.46 0.46 0.46 0.45 0.47"}, "peaks_in_eV_(and_Mb)": {"r²SCAN, whole hole": "532.8 (1.07), 536.3 (0.78), 539.0 (0.39)", "r²SCAN, half a hole": "533.9 (1.08), 536.3 (1.05), 540.6 (0.48)", "LAK, whole hole": "532.7 (1.07), 536.1 (0.76), 540.8 (0.37)"}, "edge_eV": {"r²SCAN, whole hole": 531.47, "r²SCAN, half a hole": 531.4, "LAK, whole hole": 531.44}, "mean_energy_eV": {"r²SCAN, whole hole": 538.44, "r²SCAN, half a hole": 538.52, "LAK, whole hole": 538.37}}, "change_from_the_perfect_film_eV": {"edge": {"r²SCAN, whole hole": -0.01, "r²SCAN, half a hole": 0.01, "LAK, whole hole": 0.02}, "mean energy": {"r²SCAN, whole hole": -0.2, "r²SCAN, half a hole": -0.23, "LAK, whole hole": -0.18}}, "run_times": ["r²SCAN ground state, with core levels and field gradients, in VASP, 2 runs (167 to 168 atoms): 660 to 1,003 s each on 16 vCPUs (AMD EPYC).", "r²SCAN single point with a core hole, and its absorption at that density, in VASP, 2 runs (167 to 168 atoms): 2,628 to 3,078 s each on 16 vCPUs (AMD EPYC).", "r²SCAN single point with half a core hole, and its absorption at that density, in VASP, 2 runs (167 to 168 atoms): 1,991 to 2,203 s each on 16 vCPUs (AMD EPYC).", "LAK single point with a core hole, and its absorption at that density, in VASP, 2 runs (167 to 168 atoms): 1,441 to 2,297 s each on 16 vCPUs (AMD EPYC).", "LAK ground state, with core levels and field gradients, in VASP, 2 runs (167 to 168 atoms): 594 to 896 s each on 16 vCPUs (AMD EPYC, Intel Xeon)."]}